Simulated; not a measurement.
{"formula": "AmS2I2", "space_group": "P-1", "property": "altermagnetism and spin splitting", "method": {"name": "r²SCAN+rVV10", "program": "dft", "known_error": "Its classing of a given order agreed with a second analysis for all 137 antiferromagnets in our tests, so it is as sure as the calculated order and structure."}, "notes": ["These values belong to the calculated collinear order, which may well not be the real one, and another order would have others.", "The values leave out spin–orbit coupling.", "The remaining notes are on the crystal's structure and ground state.", "Nearly all the compounds of Am from which the hull is built are copies of like elements' compounds, so a missing competing phase is likelier than usual.", "A partly filled 5f shell has several states in r²SCAN, and a calculation can end in one that is up to 0.1 eV per atom above the lowest, with another gap and another ranking of the magnetic orders. In our tests against measurement, r²SCAN bound trivalent americium too weakly, by about 0.8 eV for each Am atom, and tetravalent by 0.4. So it can make americium divalent where it really isn't.", "The moments on americium are the spins alone, without the orbital moment. In trivalent americium, the usual kind, the orbital moment cancels the spin, so americium may really have no moment.", "r²SCAN puts the filled 5f levels of americium too high and the empty ones too low, so the real gap may be much wider than r²SCAN's, as it was by 1.5 to 2 eV in our tests of three dioxides.", "r²SCAN+rVV10 can choose the wrong magnetic order, or give one to a crystal that really has none."], "caution": "The crystal's structure or ground state is in some doubt; see the notes after the results.", "structure": {"cell": {"a": 7.436, "b": 7.509, "c": 8.055, "alpha": 65.72, "beta": 61.51, "gamma": 60.56}, "sites": [["Am", "2i", 0.1482, 0.146, 0.004], ["S", "2i", 0.1555, 0.043, 0.6985], ["S", "2i", 0.3001, 0.7848, 0.8727], ["I", "2i", 0.0525, 0.4265, 0.2586], ["I", "2i", 0.4059, 0.7852, 0.2707]], "relaxed_in": "r²SCAN+rVV10", "starting_structure": "a guess, made by putting other elements into another crystal's structure, with its cell estimated from like compounds, by learned potentials and a fit to DFT's volumes"}, "values": {"is_altermagnet": false, "largest_spin_moment_within_a_sphere_μB": 5.8}, "ground_state": {"method": "r²SCAN+rVV10", "program": "dft", "energy_above_hull_meV_per_atom": 56, "magnetic_order": "antiferromagnetic", "kind_of_order_is_decided_in_this_method": false}, "notes_on_the_results": {"notes": ["In the calculated order, spins are parallel out to 4.63 Å, and opposed in all of the Am–Am pairs at 6.86 Å and in none at 7.44 Å. The real crystal's pattern can be another.", "It isn't an altermagnet, since a translation takes one spin's atoms to the other's, which makes the two spins' bands the same at every k-point. None of the orders that were searched is one.", "The remaining notes are on the crystal's structure and ground state.", "The magnetic order is undecided, since the lowest states are too close to rank with confidence."]}}